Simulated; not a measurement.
{"formula": "Ba2Tb2Mn4O11", "space_group": "Ibam", "property": "effective masses", "method": {"name": "r²SCAN+U without spin–orbit coupling or phonons, as the bare bands' conductivity masses, averaged over each edge's carriers at 300 K", "program": "Our DFT code and BoltzTraP2 26.3.1", "known_error": "We have no test on magnets, whose masses depend strongly on the functional and the U."}, "notes": ["A carrier's mass is the harmonic mean over directions.", "The distance to the next band is the least at one k-point, among the states within 0.1 eV of the edge.", "Real 4f levels, which are left out, can lie within the gap, and then take the place of a band edge.", "The moments are held in their order, which a real crystal may have lost at 300 K. Another order, even of nearly the same energy, can halve or double a heavy mass.", "Values are capped at 50 mₑ. A heavier mass is only rough, and the interpolation's noise can make it far too light.", "These masses can depend strongly on the U, and with the same U two codes differed by a quarter in one of our tests. Real carriers in such a crystal may hop as small polarons, which are left out.", "Coordinates of k are in the reciprocal axes of the conventional cell.", "The remaining notes are on the crystal's structure and ground state.", "Tb is calculated as trivalent, with its 4f electrons held in the core, so their moment and levels are left out. Its PAW file is pslibrary's, regenerated with an added f projector that was set by agreement with VASP.", "Tb's filled 4f level can really lie above the anions' bands, and narrow the gap greatly.", "In our tests on oxides, the gap in r²SCAN with a U missed measured ones by 0.5 eV on average, and was about as often too wide as too narrow.", "r²SCAN+U can choose the wrong magnetic order, or give one to a crystal that really has none."], "caution": "Some of these results are doubtful; see the notes after them.", "values": {"electron_mass_mₑ": 1.5, "electron_masses_by_direction_mₑ": {"along c": 0.59, "along b": 4.4, "along a": 16}, "electron_density_of_states_mass_mₑ": 3.9, "effective_density_of_conduction_states_at_300_K_per_cm3": 2e+20, "conduction_bottom_at": "near k = (0, 0.5, 0)", "distance_to_the_next_conduction_band_of_its_spin_eV": 0.03, "hole_mass_mₑ": 0.99, "hole_masses_by_direction_mₑ": {"along a": 0.37, "along c": 2.9, "along b": "over 50"}, "hole_density_of_states_mass_mₑ": 4.6, "effective_density_of_valence_states_at_300_K_per_cm3": 2.5e+20, "valence_top_at": "zone-boundary point k = (0.5, 0, 0.5)", "distance_to_the_next_valence_band_of_its_spin_eV": 0.0}, "structure": {"cell": {"a": 8.189, "b": 15.297, "c": 7.551}, "sites": [["Ba", "8j", 0.2482, 0.2481, 0], ["Tb", "8j", 0.2243, 0.9948, 0], ["Mn", "8g", 0, 0.1248, 0.25], ["Mn", "8g", 0, 0.3881, 0.25], ["O", "4a", 0, 0, 0.25], ["O", "8g", 0, 0.2481, 0.25], ["O", "8j", 0.0276, 0.8837, 0], ["O", "8j", 0.0432, 0.4062, 0], ["O", "16k", 0.2294, 0.4007, 0.2825]], "relaxed_in": "r²SCAN+U (U = 1.7 eV on Mn)", "starting_structure": "a calculated one from the Materials Project"}, "ground_state": {"method": "r²SCAN+U", "program": "our DFT code", "energy_above_hull_meV_per_atom": 3, "magnetic_order_without_4f_moments": "antiferromagnetic"}, "notes_on_the_results": {"notes": ["Holes, whose edge lies at the zone-boundary point k = (0.5, 0, 0.5): 0.37 mₑ along a, 2.91 along c and 240 along b, with a harmonic mean of 0.99. Their density-of-states mass, with all bands and valleys, is 4.59 mₑ. Two bands of one spin meet at the edge, to within 5 meV.", "HSE06 puts the conduction bottom at Γ, so the electrons' masses may differ from these.", "The gap of these bands, 1.58 eV, is well under HSE06's, 2.93, but HSE06 can overstate the gaps of such compounds, so either may be the nearer."]}, "run_times": {"this_property": ["Our DFT code, r²SCAN+U single point with band energies, 9 runs (38 atoms, 96 k-points, spin-polarised): from 43 s (bands at 2 k-points) to 3.0 min (bands at 277 k-points) on 16 vCPUs (AMD EPYC), summing to 21 min.", "BoltzTraP2, band interpolation and Boltzmann transport (38 atoms, 12 bands, 802 irreducible k-points): 31 s on 4 vCPUs (AMD EPYC).", "Together these used 5.6 vCPU-hours."]}}